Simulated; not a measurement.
{"formula": "PdAg4Au", "space_group": "C2/m", "property": "relaxed structure and formation energy", "method": {"name": "r²SCAN", "program": "dft", "known_error": "On alloys and other crystals with few anions or none in our tests, it missed measured formation enthalpies by 0.05 eV per atom and volumes by 1.5% on average. Its competing phases and elements may have used any of our builds. Put on one zero, their energies agreed within 0.13 meV per atom in nine of ten, but about one magnetic run in fifty ended in another state."}, "notes": ["A learned potential took the relaxation's first steps, and DFT finished it. No distortion of lower symmetry was looked for, except any that an order of spins or orbitals brings, so the crystal may be unstable against one.", "The values with spin–orbit coupling rest on a further run, with no atom moved. All the others leave it out.", "The hull is built from a list of measured and predicted phases of these elements, in the same method. Most of those were relaxed by a learned potential and then loosely by DFT, which in a few left the potential's cell as it was.", "In our tests the cohesive energies of 22 transition metals missed by 0.4 eV per atom on average, and a compound carries its elements' errors in proportion.", "The states at the Fermi level are averaged over about 0.1 eV.", "A label such as Ag1 counts that element's sites, in the structure's order.", "The formation energy is relative to fcc Pd (ferromagnetic in r²SCAN, unlike the real metal; the moments lower that metal by about 10 meV per Pd atom), fcc Ag and fcc Au.", "Our list of phases has no other structure of this formula, so none was compared."], "structure": {"cell": {"a": 9.056, "b": 4.098, "c": 5.729, "beta": 107.83}, "sites": [["Pd", "2a", 0, 0, 0], ["Ag", "4i", 0.3333, 0, 0.164], ["Ag", "4i", 0.335, 0, 0.6702], ["Au", "2c", 0, 0, 0.5]], "relaxed_in": "r²SCAN", "before_relaxation": {"source": "a calculated one from the Alexandria database", "space_group": "C2/m", "cell": {"a": 9.191, "b": 4.141, "c": 5.759, "beta": 107.49}, "sites": [["Pd", "2a", 0, 0, 0], ["Ag", "4i", 0.3332, 0, 0.1642], ["Ag", "4i", 0.335, 0, 0.6701], ["Au", "2c", 0, 0, 0.5]]}}, "values": {"formation_energy_eV_per_atom": -0.087, "energy_above_hull_meV_per_atom": 0, "cohesive_energy_eV_per_atom": 3.25, "band_gap_eV": 0.0, "states_at_fermi_level_per_eV_per_atom": 0.25, "unenhanced_sommerfeld_coefficient_mJ_per_K2_per_mol_of_atoms": 0.59, "density_g_per_cm3": 12.06, "volume_Å3_per_atom": 16.87, "magnetic_order": "none", "formation_energy_with_spin_orbit_eV_per_atom": -0.085, "band_gap_with_spin_orbit_eV": 0.0, "states_at_fermi_level_with_spin_orbit_per_eV_per_atom": 0.26, "dimensions_of_bonding": 3, "is_polar": false, "nearest_neighbours_Å": {"Ag–Ag": 2.83, "Pd–Au": 2.86}, "neighbours": {"Pd": "2 Au at 2.86 Å and 10 Ag (6 at 2.87 and 4 at 2.88 Å) [cuboctahedron]", "Ag1": "7 Ag at 2.83 to 2.90 Å, 3 Pd at 2.87 Å and 2 Au at 2.90 Å [cuboctahedron]", "Ag2": "7 Ag at 2.83 to 2.92 Å, 2 Pd at 2.88 Å and 3 Au (2 at 2.88 and 1 at 2.89 Å) [cuboctahedron]", "Au": "2 Pd at 2.86 Å and 10 Ag (4 at 2.88, 2 at 2.89 and 4 at 2.90 Å) [cuboctahedron]"}, "lowest_mixture_of_other_formulas": [{"formula": "PdAg5Au2", "space_group": "Pbam", "share_of_atoms": 0.667, "formation_energy_eV_per_atom": -0.09, "structure_is_from": "Alexandria"}, {"formula": "PdAg3", "space_group": "P4/mmm", "share_of_atoms": 0.333, "formation_energy_eV_per_atom": -0.075, "structure_is_by_analogy": true}], "energy_above_that_mixture_meV_per_atom": -1}, "notes_on_the_results": {"notes": ["The relaxed crystal is itself among the listed phases, one from Alexandria.", "No lower state came from starting with parallel or opposed spins."]}, "run_times": {"relaxation_and_ground_state": ["The learned potential PET-MAD, first guess at the structure, which DFT may not use (6 atoms): 15 s on 4 vCPUs (AMD EPYC).", "r²SCAN single point, 6 runs (6 atoms): from 9 s (96 k-points, spin-polarised) to 30 s (972 k-points) on 4 vCPUs (AMD EPYC), summing to 1.8 min.", "r²SCAN single point, 4 runs (12 atoms, 144 k-points, spin-polarised, light settings): 10 to 16 s each on 16 vCPUs (AMD EPYC), summing to 52 s.", "r²SCAN relaxation (6 atoms, 432 k-points, 5 steps): 10 s on 16 vCPUs (AMD EPYC).", "r²SCAN single point with band energies (6 atoms, 450 k-points, bands at 596 k-points): 14 s on 16 vCPUs (AMD EPYC).", "r²SCAN single point with density of states (6 atoms, 196 k-points, 1,568-point k-mesh for the density of states): 13 s on 16 vCPUs (AMD EPYC).", "r²SCAN+SOC single point with density of states (6 atoms, 196 k-points, 1,568-point k-mesh for the density of states): 33 s on 16 vCPUs (AMD EPYC).", "Together these used 41 vCPU-minutes."]}}